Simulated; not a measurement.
{"formula": "TeSO5", "space_group": "P-1", "property": "refractive index and optical absorption", "method": {"name": "r²SCAN+rVV10 by independent particles, moved to HSE06's gap, without excitons, local fields, phonons or spin–orbit coupling", "program": "dft", "known_error": "In our tests on 54 crystals with direct gaps over 1.2 eV, it missed the refractive index measured below the gap by 3% on average, while Abbe numbers were about a quarter too high, and absorption near the edge was often only half the measured."}, "notes": ["Local fields would lower the index and the absorption most for light polarised perpendicular to its layers. In our tests on four layered semiconductors, that index less the one within the layers was 0.2 to 0.6 too high, so a large birefringence may be half the real one, and a small one many times too small or of the wrong sign. If p, d or f levels of Te form a band edge, spin–orbit coupling mixes them, which can brighten a weak or forbidden transition, though not one that parity forbids.", "Coordinates of k are in the reciprocal axes of the conventional cell.", "The remaining notes are on the crystal's structure and ground state.", "The gap in r²SCAN+rVV10 is typically 20 to 30% too narrow, by our tests.", "With spin–orbit coupling a gap in r²SCAN+rVV10 is usually too narrow, so it needn't be nearer the real one than the gap without."], "caution": "Some of these results are doubtful; see the notes after them.", "values": {"refractive_index_at_long_wavelengths": 1.89, "electronic_permittivity": 3.56, "refractive_index_at_589_nm": 1.93, "refractive_index_at_589_nm_by_polarisation": {"nearly perpendicular to the ac plane": 1.87, "at 27° from a": 1.9, "at 45° from c": 2.0}, "birefringence_at_long_wavelengths": 0.116, "birefringence_at_589_nm": 0.125, "abbe_number": 33, "onset_of_direct_absorption_at_1_per_μm_eV": 5.04, "onset_above_band_gap_eV": 0.08, "onset_of_direct_absorption_at_10_per_μm_eV": 5.15, "direct_absorption_at_589_nm_per_μm": 0, "efficiency_of_an_ideal_solar_cell_0.5_μm_thick_by_direct_absorption_percent": 0.0}, "structure": {"cell": {"a": 8.175, "b": 8.328, "c": 11.792, "alpha": 82.3, "beta": 71.02, "gamma": 81.26}, "sites": [["Te", "2i", 0.0516, 0.2233, 0.2242], ["Te", "2i", 0.0714, 0.8195, 0.1577], ["Te", "2i", 0.4039, 0.2533, 0.3458], ["Te", "2i", 0.4321, 0.6904, 0.2626], ["S", "2i", 0.1869, 0.3448, 0.601], ["S", "2i", 0.2234, 0.8304, 0.5237], ["S", "2i", 0.2468, 0.388, 0.9565], ["S", "2i", 0.3087, 0.8962, 0.8799], ["O", "2i", 0.0293, 0.8614, 0.5887], ["O", "2i", 0.0819, 0.4856, 0.6545], ["O", "2i", 0.1108, 0.1892, 0.6717], ["O", "2i", 0.1246, 0.9221, 0.8781], ["O", "2i", 0.1403, -0.0041, 0.2154], ["O", "2i", 0.1725, 0.3394, 0.4757], ["O", "2i", 0.1711, 0.5264, 0.0252], ["O", "2i", 0.1991, 0.2313, 0.0376], ["O", "2i", 0.2009, 0.3832, 0.8478], ["O", "2i", 0.2284, 0.6719, 0.2203], ["O", "2i", 0.2583, 0.2749, 0.2438], ["O", "2i", 0.2417, 0.7012, 0.4413], ["O", "2i", 0.2905, 0.9751, 0.4521], ["O", "2i", 0.304, 0.878, 0.0087], ["O", "2i", 0.3024, 0.769, 0.6184], ["O", "2i", 0.3727, 0.3243, 0.5869], ["O", "2i", 0.3914, 0.7377, 0.8286], ["O", "2i", 0.4085, 0.0259, 0.8118], ["O", "2i", 0.446, 0.3749, 0.917], ["O", "2i", 0.4547, 0.4713, 0.3196]], "relaxed_in": "r²SCAN+rVV10", "starting_structure": "a calculated one from the Materials Project"}, "ground_state": {"method": "r²SCAN+rVV10", "program": "dft", "energy_above_hull_meV_per_atom": 0, "magnetic_order": "none"}, "notes_on_the_results": {"notes": ["Every transition is moved up by 1.00 eV, which makes the least direct gap 5.03 eV, as in HSE06. The band gap in HSE06 is 4.95 eV, and without phonons nothing is absorbed between the two.", "The transition across r²SCAN+rVV10's least direct gap, at a point near k = (0.26, 0.36, −0.15), is weak: its Kane energy 2|p|²/m is 0.09 eV, as a mean over polarisations. The first transition at that point whose mean Kane energy is 1 eV or more lies 1.09 eV higher.", "The polarisations' onsets lie close together: their spread, from where one reaches 1 per μm to where all do, is 0.07 eV.", "Up to 12 eV, the mean ε₂, smoothed, has a peak of 4.0 at 6.9 eV.", "Spin–orbit coupling, which is left out, narrows the least direct gap by 0.26 eV, and may move the onsets by as much.", "The onsets share the error of HSE06's gap. In our tests on crystals other than halides to which it gave 4 to 6 eV, HSE06 missed 14 measured band gaps by 0.4 eV on average, nearly always too narrow, and 28 edges of absorption by as much, either way.", "The remaining notes are on the crystal's structure and ground state.", "The ground state's band edges weren't searched for again with spin–orbit coupling, so its gap with that may be too wide."]}, "run_times": {"this_property": ["HSE06 single point with band energies (56 atoms, 12 k-points, bands at 4 k-points): 44 s on 32 vCPUs (AMD EPYC).", "r²SCAN+rVV10 single point with independent-particle optics, 2 runs (56 atoms, 24 k-points): 61 s (1 k-point for the optics, 94 empty bands) and 21 min (162 empty bands) on 16 vCPUs (AMD EPYC).", "Together these used 6.3 vCPU-hours."]}}